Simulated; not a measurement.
{"formula": "LuCo2CmO6", "space_group": "Pmc2_1", "property": "relaxed structure and formation energy", "method": {"name": "r²SCAN+U (U = 2.3 eV on Co)", "program": "dft", "known_error": "On oxides and halides with a U in our tests, it missed measured formation enthalpies by 0.03 eV per atom and volumes by 1% on average."}, "notes": ["DFT took every step of the relaxation. No distortion of lower symmetry was looked for, except any that an order of spins or orbitals brings, so the crystal may be unstable against one.", "The values with spin–orbit coupling rest on a further run, with no atom moved and the spins started along c. All the others leave it out. With Pa to Cm we haven't tested the coupling's effect on the formation energy against measurement, and it can differ much between functionals and between programs.", "The hull is built from a list of measured and predicted phases of these elements, in the same method. Most of those were relaxed by a learned potential and then loosely by DFT, which in a few left the potential's cell as it was.", "The energies of the metals with a U, and of O₂, F₂ and Cl₂, each have a shift that is fitted to measured formation enthalpies.", "The density takes Cm's mass number as 247.", "A label such as O1 counts that element's sites, in the structure's order.", "Our list of phases has no other structure of this formula, so none was compared.", "Nearly all the compounds of Cm from which the hull is built are copies of like elements' compounds, so a missing competing phase is likelier than usual.", "Curium has no stable isotope, so this crystal is radioactive.", "In our tests on oxides, the gap in r²SCAN with a U missed measured ones by 0.5 eV on average, and was about as often too wide as too narrow.", "With spin–orbit coupling a gap in r²SCAN+U is usually too narrow, so it needn't be nearer the real one than the gap without.", "r²SCAN+U can choose the wrong magnetic order, or give one to a crystal that really has none."], "structure": {"cell": {"a": 7.456, "b": 5.186, "c": 5.421}, "sites": [["Lu", "2a", 0, 0.2312, 0], ["Co", "4c", 0.2429, 0.2528, 0.4307], ["Cm", "2b", 0.5, 0.2642, 0.8712], ["O", "2a", 0, 0.3563, 0.3969], ["O", "2b", 0.5, 0.1706, 0.445], ["O", "4c", 0.1913, 0.0512, 0.7276], ["O", "4c", 0.2874, 0.4455, 0.1311]], "relaxed_in": "r²SCAN+U (U = 2.3 eV on Co)", "before_relaxation": {"source": "a guess, made by putting other elements into another crystal's structure, with its cell estimated from like compounds, by learned potentials and a fit to DFT's volumes", "space_group": "Pmc2_1", "cell": {"a": 7.41, "b": 5.157, "c": 5.405}, "sites": [["Lu", "2a", 0, 0.2287, 0], ["Co", "4c", 0.2406, 0.2537, 0.4269], ["Cm", "2b", 0.5, 0.2648, 0.8648], ["O", "2a", 0, 0.3619, 0.3911], ["O", "2b", 0.5, 0.1733, 0.4358], ["O", "4c", 0.1883, 0.0516, 0.7258], ["O", "4c", 0.2857, 0.4449, 0.125]]}}, "values": {"formation_energy_eV_per_atom": -2.486, "energy_above_hull_meV_per_atom": 43, "band_gap_eV": 1.25, "gap_is_direct": false, "least_direct_gap_eV": 1.34, "density_g_per_cm3": 10.07, "volume_Å3_per_atom": 10.48, "magnetic_order": "antiferromagnetic", "kind_of_order_is_decided_in_this_method": true, "net_moment_μB_per_formula_unit": 0.0, "formation_energy_with_spin_orbit_eV_per_atom": -2.479, "band_gap_with_spin_orbit_eV": 0.75, "dimensions_of_bonding": 3, "is_polar": true, "nearest_neighbours_Å": {"Co–O": 1.9, "Lu–O": 2.21, "Cm–O": 2.29}, "neighbours": {"Lu": "8 O at 2.21 to 2.52 Å [1 more O at 3.10 Å]", "Co": "6 O at 1.90 to 1.97 Å [CoO₆ octahedron, angles 86 to 92°]", "Cm": "8 O at 2.29 to 2.67 Å [1 more O at 2.96 Å]", "O1": "2 Co at 1.90 Å (145° apart) and 2 Lu at 2.21 and 2.25 Å", "O2": "2 Co at 1.97 Å (155° apart) and 2 Cm at 2.29 and 2.36 Å", "O3": "2 Co at 1.96 Å (148° apart), 2 Lu at 2.26 and 2.39 Å and 1 Cm at 2.67 Å", "O4": "2 Co at 1.93 and 1.94 Å (149° apart), 2 Cm at 2.32 and 2.54 Å and 1 Lu at 2.52 Å"}, "shortest_distances_of_other_pairs_Å": {"Lu–Co": 2.96, "Co–Cm": 3.06, "Lu–Lu": 3.62, "Co–Co": 3.62, "Cm–Cm": 3.65, "Lu–Cm": 3.8}, "lowest_mixture_of_other_formulas": [{"formula": "Co3O4", "space_group": "Fd-3m", "share_of_atoms": 0.467, "formation_energy_eV_per_atom": -1.309, "structure_is_from": "the Materials Project"}, {"formula": "Cm11O20", "space_group": "P-1", "share_of_atoms": 0.258, "formation_energy_eV_per_atom": -3.302, "structure_is_by_analogy": true}, {"formula": "Lu2O3", "space_group": "Ia-3", "share_of_atoms": 0.25, "formation_energy_eV_per_atom": -3.949, "structure_is_from": "the Materials Project"}, {"formula": "CmO2", "space_group": "Fm-3m", "share_of_atoms": 0.025, "formation_energy_eV_per_atom": -3.125}], "energy_above_that_mixture_meV_per_atom": 43}, "notes_on_the_results": {"notes": ["Through its 8 O, Lu shares faces with 2 Co, edges with 2 Lu, 4 Co and 2 Cm, and corners with 2 Lu, 2 Co and 4 Cm. Through its 6 O, Co shares faces with 1 Lu and 1 Cm, edges with 2 Lu and 2 Cm, and corners with 1 Lu, 6 Co (Co–O–Co 145 to 155°) and 1 Cm. Through its 8 O, Cm shares faces with 2 Co, edges with 2 Lu, 4 Co and 2 Cm, and corners with 4 Lu, 2 Co and 2 Cm.", "The formation energy is relative to hcp Lu (ferromagnetic in r²SCAN, unlike the real metal; the moments lower that metal by about 25 meV per Lu atom), Co's fitted energy, antiferromagnetic distorted double hcp Cm and O₂'s fitted energy.", "The relaxed crystal is itself among the listed phases, one built by analogy with a form of LaNdCo₂O₆.", "Occupations of the d shells' natural orbitals, out of 1 for each spin, with U = 2.3 eV on Co: Co, majority 1.00, 0.99 × 2, 0.33, 0.31 and minority 1.00, 0.99 × 2, 0.33, 0.30.", "The band gap is indirect, from a point near k = (0.5, 0.04, 0.28) to Γ. The least direct gap lies at a point near k = (0, 0.06, 0.1). Here k is in the reciprocal axes of the conventional cell."]}, "run_times": {"relaxation_and_ground_state": ["r²SCAN+U single point, 24 runs (spin-polarised): from 1.8 min (20 atoms, 32 k-points, light settings) to 12 min (20 atoms, 90 k-points, light settings) on 4 vCPUs (Intel Xeon), summing to 1.8 h.", "r²SCAN+U single point, 10 runs (spin-polarised): from 85 s (40 atoms, 16 k-points, light settings) to 8.3 min (20 atoms, 200 k-points) on 16 vCPUs (Intel Xeon), summing to 38 min.", "r²SCAN+U search for the lowest filling of the orbitals, 2 runs (20 atoms, 18 k-points, spin-polarised, light settings): 13 to 27 min each on 4 vCPUs (Intel Xeon).", "r²SCAN+U relaxation (20 atoms, 54 k-points, spin-polarised, 7 steps): 2.2 min on 16 vCPUs (AMD EPYC).", "r²SCAN+U relaxation (20 atoms, 200 k-points, spin-polarised, 10 steps): 31 min on 32 vCPUs (Intel Xeon).", "r²SCAN+U relaxation, with its SCF unconverged (20 atoms, 200 k-points, spin-polarised, 5 steps): 32 min on 16 vCPUs (Intel Xeon).", "r²SCAN+U single point with band energies, 4 runs (20 atoms, spin-polarised): from 70 s (36 k-points, bands at 19 k-points) to 6.2 min (200 k-points, bands at 101 k-points) on 16 vCPUs (Intel Xeon), summing to 16 min.", "r²SCAN+U+SOC single point with band energies, 2 runs (20 atoms, 36 k-points): 7.3 min (bands at 19 k-points) and 54 min (with a search for the band edges over many further k-points) on 16 vCPUs (Intel Xeon).", "Together these used 66 vCPU-hours."]}}